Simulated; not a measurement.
{"material": "amorphous SiO₂/largely crystalline HfO₂ with an oxide layer of 75% Ti and 25% Ce", "family": "dipole layers between amorphous silica and largely crystalline hafnia", "design": {"dopant": "Ti", "codopant": "Ce", "share": 25}, "added_cations_1e14_per_cm2": {"Ce": 1.81, "Ti": 5.44}, "method": "Learned potentials made this structure. NEP89 quenched the two films, and PET-MAD relaxed them, and then, with every mass set to 25 u, melted the middle of the stack at 5000 K, held it at 3200 K for 4.5 ps, cooled it to 1400 K in 9 ps and then to 100 K, and relaxed it. r²SCAN at 500 eV (PAW, Γ point, dipole correction) then relaxed it for up to 12 steps, towards 0.12 eV/Å. Atoms tagged 0 stayed where the potentials put them, and those tagged 2 moved as one body. The undoped stacks' and crystalline oxides' values were calculated beforehand in the DFT code, with the same PAW files. A threshold shift is the vacuum step of a blank, which is the same stack with a layer of HfO₂, less this stack's.", "check_against_measurements": "This method missed its check: for six elements, differences between mean shifts were 0.32 V off, where 0.25 was allowed and predicting no change gives 0.44. That supports a large change's direction, and not its size. The other quantities are unchecked. No measured shift was compared for Ce. Measured with Ti alone, in other stacks: about +0.25 V for 1 nm of its oxide (Maeng et al., Applied Physics Letters 96, 082905, 2010).", "limits": "There is no silicon channel, gate metal or fixed charge, and the layer was put at the interface by hand. The potentials have no explicit long-range electrostatics. PET-MAD's energies favour large dipoles more than r²SCAN's do, so it probably exaggerates differences between layers. The slab's free faces can set its gap. The melt's height is fixed by an assumed volume for each oxide, which the added thickness mostly repeats.", "note": "This is one small glass. Its step scatters from glass to glass by 0.6 to 1.2 V, depending on the layer, so only the mean of many is a prediction. A state's shares are as the DFT code divides it among the atoms, and another division would give other shares.", "zero_of_the_shifts": "The blank only adds HfO₂ to HfO₂, which should shift nothing, yet its vacuum step lies 0.26 ± 0.05 V from that of the stack with no layer, for an unknown cause. So the zero of these shifts is unsure by about that much, and those from the blank were mostly more negative than the measured ones.", "threshold_shift_of_all_cells_V": {"mean": -0.278, "standard_error": 0.061, "cells": 122, "mean_from_the_stack_with_no_layer": -0.015}, "r2SCAN": {"vacuum_step_hafnia_less_silica_eV": -1.278, "slab_gap_eV": 1.397, "highest_filled_state_shares": {"O": 0.95, "Si": 0.0, "Hf": 0.05, "Ti": 0.0, "Ce": 0.0}, "lowest_empty_state_shares": {"O": 0.04, "Si": 0.0, "Hf": 0.0, "Ti": 0.0, "Ce": 0.95}, "threshold_shift_V": -0.15, "largest_force_left_eV_per_angstrom": 0.114, "dopants": {"Ce": {"effective_coordination_number": 4.2, "oxygen_bond_angstrom": 2.183, "share_of_its_oxygens_on_Si": 0.33, "share_of_its_oxygens_on_Hf": 0.33}, "Ti": {"effective_coordination_number": 4.68, "oxygen_bond_angstrom": 1.895, "share_of_its_oxygens_on_Si": 0.32, "share_of_its_oxygens_on_Hf": 0.56}}, "Si_O_Si_bridges": 41, "oxygens_on_one_Si": 14, "O_O_bonds": 0}, "structure_from_the_learned_potentials": {"cell_angstrom": [10.5, 10.5, 29.0], "elements": "O Si Si Si O O O Si O O O Si Si O Si O Si Si Si O Si O O Si O O O Si Si O O O O O Si O O Si O O Si O O O O Si O O Si O O O O Si O Si O O O Si Si O O Si O O O O O O O O O O O O O O O Hf O O O Hf O O O Hf O O Hf O Hf O O O O Hf O O O Hf O O Hf O O Hf Hf Hf O O O Hf O Hf O O O O O Hf Hf Hf Hf O O O Hf Hf O O Hf O O O Hf Hf Hf O Hf O O O O Ti Ce O O O O O Ti O O O O O Ti Ti Ti O O Ti O Ce O O", "tags": "001111000001101110010001101001100011101001111100110101001111100011011110122121111112121212212111211222211221211221212212121221111222122211212221111111111111111111111111", "positions_angstrom": [[3.377, 3.662, 5.925], [4.443, 4.417, 6.909], [6.926, 6.312, 9.128], [4.634, 8.447, 16.889], [7.717, 6.836, 12.745], [6.792, 2.422, 13.504], [4.053, 10.207, 8.374], [3.452, 9.07, 7.371], [10.32, 10.194, 5.739], [0.429, 7.787, 7.022], [9.6, 4.135, 7.237], [0.558, 1.029, 11.98], [4.74, 10.125, 9.832], [0.727, 4.237, 5.282], [4.658, 9.012, 14.104], [5.324, 3.028, 10.708], [0.854, 7.944, 11.239], [1.226, 7.245, 8.37], [0.24, 4.218, 8.355], [1.983, 6.892, 11.712], [5.361, 7.169, 6.854], [0.87, 9.965, 8.194], [9.397, 2.346, 5.248], [8.33, 7.694, 11.561], [0.632, 1.016, 10.307], [4.699, 8.564, 6.467], [7.78, 1.376, 11.45], [9.644, 3.925, 5.65], [10.428, 0.563, 8.869], [10.147, 2.429, 12.167], [8.962, 0.011, 9.423], [4.219, 6.012, 6.786], [7.773, 5.666, 7.881], [6.551, 6.678, 5.862], [2.216, 5.302, 11.91], [4.266, 8.672, 10.498], [10.142, 3.66, 9.724], [0.819, 9.331, 6.694], [9.963, 0.16, 12.901], [2.749, 7.837, 8.209], [1.814, 3.294, 6.128], [8.002, 6.961, 10.133], [0.703, 4.716, 11.793], [2.276, 4.165, 15.948], [4.581, 5.485, 15.315], [3.259, 9.483, 11.537], [6.019, 4.172, 6.516], [0.948, 5.666, 8.467], [7.737, 0.054, 10.508], [6.293, 10.498, 9.734], [9.992, 1.498, 7.616], [9.925, 7.814, 11.944], [1.41, 1.772, 5.718], [4.613, 4.28, 9.96], [2.364, 9.515, 6.243], [7.235, 5.285, 6.372], [1.624, 9.376, 11.433], [3.294, 4.781, 10.808], [0.523, 7.812, 9.684], [9.941, 3.81, 11.324], [2.979, 5.311, 14.986], [4.112, 3.984, 8.434], [5.928, 7.349, 8.381], [10.37, 1.303, 6.034], [5.897, 5.316, 9.9], [8.399, 4.156, 11.644], [1.483, 3.366, 7.726], [7.779, 9.212, 11.436], [3.832, 0.426, 10.983], [2.77, 5.044, 13.408], [3.532, 8.904, 12.991], [8.346, 4.826, 5.255], [1.048, 9.353, 14.789], [3.488, 5.408, 21.934], [10.487, 0.157, 21.931], [5.891, 4.762, 12.778], [6.987, 7.935, 21.744], [4.395, 3.417, 18.125], [7.392, 9.669, 19.034], [3.482, 7.51, 19.583], [5.042, 8.935, 19.572], [8.965, 4.156, 20.156], [1.618, 1.546, 20.156], [10.488, 3.934, 23.32], [1.903, 9.092, 19.767], [8.736, 2.64, 23.692], [10.023, 5.073, 16.876], [1.737, 1.27, 22.214], [7.883, 5.696, 15.539], [5.236, 7.892, 23.7], [3.488, 3.932, 23.317], [8.236, 7.464, 17.742], [5.239, 1.269, 22.214], [3.621, 1.664, 15.517], [3.416, 5.852, 18.144], [3.239, 8.326, 17.704], [3.486, 2.681, 21.731], [6.507, 6.099, 14.085], [8.779, 2.843, 17.982], [1.741, 5.08, 23.751], [3.487, 0.154, 21.928], [8.737, 6.526, 22.231], [1.737, 2.64, 23.685], [6.802, 4.828, 18.518], [0.057, 7.893, 19.619], [8.738, 10.336, 23.748], [10.488, 5.41, 21.939], [7.395, 3.241, 19.594], [10.486, 9.189, 23.327], [1.579, 5.333, 17.49], [5.254, 6.555, 20.126], [5.237, 2.639, 23.686], [10.48, 2.685, 21.733], [8.445, 3.797, 16.243], [5.238, 5.079, 23.75], [8.819, 0.534, 18.15], [10.478, 7.936, 21.745], [8.735, 7.893, 23.706], [0.265, 1.447, 18.114], [6.986, 2.683, 21.732], [5.621, 7.246, 17.353], [8.737, 1.273, 22.217], [6.907, 7.706, 19.395], [5.24, 6.521, 22.228], [6.989, 3.932, 23.319], [8.725, 1.495, 20.058], [5.343, 1.774, 20.092], [1.758, 10.185, 16.942], [5.211, 5.016, 17.35], [3.488, 9.188, 23.323], [6.989, 5.408, 21.936], [1.739, 10.335, 23.745], [10.423, 2.863, 19.591], [5.236, 10.335, 23.746], [1.735, 7.893, 23.698], [8.739, 5.081, 23.752], [5.552, 0.18, 18.792], [3.413, 2.545, 19.547], [6.988, 9.187, 23.326], [9.164, 2.646, 14.815], [1.738, 6.522, 22.228], [6.988, 0.155, 21.931], [3.485, 7.933, 21.743], [6.417, 3.57, 16.096], [8.747, 7.059, 20.137], [9.547, 9.665, 14.706], [5.878, 1.425, 15.477], [5.353, 9.892, 16.894], [9.257, 7.951, 15.067], [5.225, 10.494, 14.111], [7.922, 0.207, 14.338], [5.781, 7.899, 14.145], [1.794, 8.458, 16.176], [2.1, 6.568, 15.599], [1.583, 3.863, 18.909], [3.783, 8.576, 15.449], [1.817, 1.24, 12.98], [3.447, 0.779, 18.636], [9.212, 6.816, 16.512], [1.551, 0.095, 18.764], [6.664, 3.408, 11.926], [0.579, 7.384, 17.482], [6.861, 1.31, 17.676], [8.489, 1.568, 13.332], [10.152, 9.703, 18.979], [1.754, 1.306, 15.209], [1.633, 6.589, 20.037], [9.481, 10.436, 16.292]]}, "structure_after_r2SCAN": {"cell_angstrom": [10.5, 10.5, 29.0], "elements": "O Si Si Si O O O Si O O O Si Si O Si O Si Si Si O Si O O Si O O O Si Si O O O O O Si O O Si O O Si O O O O Si O O Si O O O O Si O Si O O O Si Si O O Si O O O O O O O O O O O O O O O Hf O O O Hf O O O Hf O O Hf O Hf O O O O Hf O O O Hf O O Hf O O Hf Hf Hf O O O Hf O Hf O O O O O Hf Hf Hf Hf O O O Hf Hf O O Hf O O O Hf Hf Hf O Hf O O O O Ti Ce O O O O O Ti O O O O O Ti Ti Ti O O Ti O Ce O O", "tags": "001111000001101110010001101001100011101001111100110101001111100011011110122121111112121212212111211222211221211221212212121221111222122211212221111111111111111111111111", "positions_angstrom": [[3.377, 3.662, 5.925], [4.443, 4.417, 6.909], [6.949, 6.331, 9.12], [4.917, 8.52, 16.727], [7.896, 6.772, 12.702], [6.84, 2.379, 13.37], [4.053, 10.207, 8.374], [3.452, 9.07, 7.371], [10.32, 10.194, 5.739], [0.429, 7.787, 7.022], [9.6, 4.135, 7.237], [0.656, 1.088, 11.924], [4.786, 10.162, 9.805], [0.727, 4.237, 5.282], [4.797, 9.037, 13.914], [5.335, 3.017, 10.654], [0.906, 7.998, 11.213], [1.226, 7.245, 8.37], [0.24, 4.218, 8.355], [2.039, 6.959, 11.711], [5.361, 7.169, 6.854], [0.87, 9.965, 8.194], [9.397, 2.346, 5.248], [8.395, 7.719, 11.531], [0.66, 1.078, 10.266], [4.699, 8.564, 6.467], [7.888, 1.403, 11.371], [9.644, 3.925, 5.65], [10.428, 0.563, 8.869], [10.261, 2.488, 12.174], [9.003, -0.05, 9.421], [4.219, 6.012, 6.786], [7.773, 5.666, 7.881], [6.551, 6.678, 5.862], [2.265, 5.363, 11.854], [4.324, 8.727, 10.513], [10.146, 3.654, 9.72], [0.819, 9.331, 6.694], [10.069, 0.192, 12.804], [2.749, 7.837, 8.209], [1.814, 3.294, 6.128], [8.038, 6.997, 10.103], [0.743, 4.799, 11.732], [2.469, 4.209, 15.877], [4.736, 5.518, 15.172], [3.288, 9.576, 11.487], [6.019, 4.172, 6.516], [0.948, 5.666, 8.467], [7.777, 0.048, 10.494], [6.341, 10.517, 9.705], [9.992, 1.498, 7.616], [9.981, 7.919, 11.93], [1.41, 1.772, 5.718], [4.644, 4.296, 9.938], [2.364, 9.515, 6.243], [7.235, 5.285, 6.372], [1.664, 9.439, 11.335], [3.336, 4.844, 10.758], [0.524, 7.804, 9.682], [9.999, 3.851, 11.312], [3.14, 5.325, 14.874], [4.112, 3.984, 8.434], [5.928, 7.349, 8.381], [10.37, 1.303, 6.034], [5.947, 5.309, 9.898], [8.46, 4.162, 11.65], [1.483, 3.366, 7.726], [7.787, 9.219, 11.444], [3.869, 0.502, 10.912], [2.846, 5.03, 13.324], [3.511, 9.092, 12.977], [8.346, 4.826, 5.255], [1.233, 9.33, 14.665], [3.907, 5.474, 21.759], [10.906, 0.223, 21.756], [5.965, 4.74, 12.7], [7.406, 8.001, 21.569], [4.722, 3.533, 17.987], [7.794, 9.805, 18.844], [3.89, 7.558, 19.406], [5.446, 9.012, 19.394], [9.325, 4.196, 19.972], [2.017, 1.596, 19.981], [10.907, 4.0, 23.144], [2.278, 9.192, 19.658], [9.155, 2.706, 23.516], [10.244, 5.151, 16.749], [2.156, 1.337, 22.038], [8.034, 5.778, 15.466], [5.656, 7.959, 23.524], [3.907, 3.999, 23.141], [8.468, 7.518, 17.618], [5.658, 1.336, 22.038], [3.773, 1.684, 15.365], [3.717, 5.932, 17.96], [3.552, 8.419, 17.592], [3.905, 2.748, 21.555], [6.619, 6.072, 13.98], [9.242, 2.836, 17.842], [2.16, 5.146, 23.575], [3.906, 0.221, 21.753], [9.157, 6.592, 22.056], [2.156, 2.706, 23.509], [7.271, 4.639, 18.062], [0.471, 8.015, 19.461], [9.157, 10.403, 23.572], [10.907, 5.476, 21.763], [7.789, 3.208, 19.42], [10.906, 9.256, 23.151], [1.842, 5.434, 17.407], [5.701, 6.594, 19.898], [5.657, 2.705, 23.51], [10.899, 2.751, 21.557], [8.527, 3.901, 16.262], [5.657, 5.145, 23.574], [9.239, 0.631, 17.931], [10.898, 8.003, 21.57], [9.154, 7.96, 23.531], [0.745, 1.528, 17.897], [7.405, 2.749, 21.556], [5.883, 7.28, 17.082], [9.156, 1.339, 22.041], [7.322, 7.862, 19.311], [5.659, 6.588, 22.052], [7.408, 3.998, 23.144], [9.135, 1.533, 19.882], [5.758, 1.85, 19.903], [2.139, 10.24, 16.741], [5.508, 5.1, 17.144], [3.907, 9.254, 23.148], [7.409, 5.474, 21.761], [2.158, 10.401, 23.569], [10.814, 2.93, 19.426], [5.656, 10.401, 23.57], [2.154, 7.96, 23.523], [9.158, 5.147, 23.576], [5.957, 0.261, 18.594], [3.79, 2.615, 19.387], [7.407, 9.254, 23.15], [9.106, 2.748, 14.743], [2.157, 6.589, 22.052], [7.408, 0.221, 21.756], [3.904, 7.999, 21.567], [6.51, 3.658, 15.785], [9.173, 7.167, 19.972], [9.748, 9.721, 14.54], [6.02, 1.503, 15.303], [5.664, 9.954, 16.728], [9.403, 8.04, 14.971], [5.461, 10.479, 13.959], [8.094, 0.244, 14.285], [5.784, 7.815, 13.74], [2.054, 8.476, 16.015], [2.31, 6.618, 15.464], [1.947, 3.95, 18.796], [4.031, 8.626, 15.324], [1.904, 1.273, 12.934], [3.848, 0.874, 18.434], [9.411, 6.844, 16.366], [1.982, 0.16, 18.596], [6.715, 3.404, 11.821], [0.872, 7.466, 17.35], [7.23, 1.452, 17.47], [8.596, 1.633, 13.271], [10.564, 9.801, 18.742], [1.875, 1.336, 15.194], [2.025, 6.673, 19.848], [9.92, 10.663, 16.047]]}, "run_times": ["melt and quench of 2 cells with the learned potential PET-MAD, 64 runs (168 atoms): 2,931 to 5,860 s each on 4 vCPUs (AMD EPYC).", "r²SCAN relaxation, 128 runs (168 atoms): 215 to 11,271 s each on 16 vCPUs (AMD EPYC, Intel Xeon).", "HSE06 single point, 4 runs (168 atoms): 455 to 694 s each on 16 vCPUs (AMD EPYC)."]}